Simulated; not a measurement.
{"formula": "Au2InGa2", "space_group": "P6_3/mmc", "property": "orbital make-up of the electronic states", "method": {"name": "r²SCAN, with Löwdin's projections of the states", "program": "our DFT code", "known_error": "In our tests on 61 crystals, our DFT code and VASP agreed within 0.05 eV on a centre and 1 point on a share nine times in ten, but another choice of orbitals often changes a share by 10 to 60% of itself, and typically moves a centre by 0.1 eV, or by 0.3 for an early metal's d and 0.7 for a metal's p."}, "notes": ["Our DFT code projects the states on free atoms' orbitals, made orthogonal by Löwdin's method, and our own script averages over energy, so counts and shares are approximate.", "A shell's centre is the mean energy of the middle 80% of its filled states, over all its element's atoms, and its marks are the means around their 10% and 90% points. Its count includes its share of the bonds, so a formally empty shell has one too.", "Energies are from the Fermi level, and states are counted down to −12 eV, or −17 for In 5s, In 5p, Ga 4s and Ga 4p. A shell may have gaps between its marks, so its centre is a mean and needn't be a level. Weight in a distant band can pull a mark far out, and the centre too.", "Densities of states are of both spins, and are converged to about 5%, except beside narrow peaks and in dips. Those at the Fermi level are averaged over about 0.1 eV, so beside a steep edge they take in its tail.", "The rest of the states lies in shells that aren't named, such as most elements' outer s, or in no orbital, as between the atoms. Most metals' empty p shells aren't projected on, so their neighbours' counts and shares take in part of that weight.", "These states are calculated without spin–orbit coupling, which would split Au 5d and In 5p."], "values": {"filled_shells": {"Au 5d": {"electrons_per_atom": 9.5, "centre_eV": -5.36, "lower_mark_eV": -6.6, "upper_mark_eV": -4.1}, "In 5s": {"electrons_per_atom": 1.3, "centre_eV": -5.3, "lower_mark_eV": -8.5, "upper_mark_eV": -1.2}, "In 5p": {"electrons_per_atom": 2.0, "centre_eV": -3.56, "lower_mark_eV": -7.9, "upper_mark_eV": -0.5}, "Ga 4s": {"electrons_per_atom": 1.3, "centre_eV": -6.22, "lower_mark_eV": -9.5, "upper_mark_eV": -1.3}, "Ga 4p": {"electrons_per_atom": 2.0, "centre_eV": -3.8, "lower_mark_eV": -8.1, "upper_mark_eV": -0.5}}, "states_at_the_fermi_level_per_eV_per_atom": 0.32, "mean_states_per_eV_per_atom_in_ranges_from_the_fermi_level": {"−1.5 to 0 eV": 0.37, "−0.3 to 0 eV": 0.35, "0 to 0.3 eV": 0.29, "0 to 1.5 eV": 0.27}, "shares_at_the_fermi_level_percent": {"Ga 4p": 45, "In 5p": 21, "Ga 4s": 10, "Au 5d": 10, "In 5s": 5, "the rest": 9}, "states_at_the_fermi_level_per_eV_per_atom_of_its_element": {"Au 5d": 0.078, "In 5s": 0.076, "In 5p": 0.34, "Ga 4s": 0.081, "Ga 4p": 0.36}}, "structure": {"cell": {"a": 4.224, "c": 13.046}, "sites": [["Au", "4f", "1/3", "2/3", 0.138], ["In", "2b", 0, 0, 0.25], ["Ga", "4f", "1/3", "2/3", 0.5626]], "relaxed_in": "r²SCAN", "starting_structure": "a calculated one from the Materials Project"}, "ground_state": {"method": "r²SCAN", "program": "our DFT code", "energy_above_hull_meV_per_atom": 0, "magnetic_order": "none"}, "notes_on_the_results": {"notes": ["Within 1.5 eV of the Fermi level the density of states, per eV and atom and averaged over about 0.1 eV, is highest (0.42) at −0.60 eV. Within 1.5 eV of the Fermi level it is lowest (0.25) at +0.55 eV."]}, "run_times": {"this_property": ["Our DFT code, r²SCAN single point with density of states (10 atoms, 300 k-points, 1,620-point k-mesh for the density of states): 17 s on 16 vCPUs (AMD EPYC)."]}}